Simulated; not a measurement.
{"formula": "TlZn2PuCl8", "space_group": "R-3", "property": "relaxed structure and formation energy", "method": {"name": "r²SCAN+U (U = 1 eV on Pu)", "program": "dft", "known_error": "On 18 oxides and halides of Np and Pu in our tests, each left out of the fit of its elements' energies, it missed measured formation enthalpies by 0.04 eV per atom on average, but, partly against estimated enthalpies, it put some halides 0.05 to 0.27 too low."}, "notes": ["A learned potential took the relaxation's first steps, and DFT finished it. No distortion of lower symmetry was looked for, except any that an order of spins or orbitals brings, so the crystal may be unstable against one.", "The values with spin–orbit coupling rest on a further run, with no atom moved and the spins started along c. All the others leave it out.", "The hull is built from a list of measured and predicted phases of these elements, in the same method. Most of those were relaxed by a learned potential and then loosely by DFT, which in a few left the potential's cell as it was.", "The energies of the metals with a U, and of O₂, F₂ and Cl₂, each have a shift that is fitted to measured formation enthalpies.", "The density takes Pu's mass number as 244.", "A label such as Cl1 counts that element's sites, in the structure's order.", "The formation energy is relative to hcp Tl, hcp Zn, Pu's fitted energy and Cl₂'s fitted energy.", "Our list of phases has no other structure of this formula, so none was compared.", "The moments on plutonium are the spins alone, without the orbital moment, which opposes the spin and is usually as large or larger. The real moments on plutonium, and their order, may be quite different, or they may vanish. With five 5f electrons plutonium's real moment is about 1 μB at most, and with six it is zero, so a larger spin here doesn't mean a larger real moment.", "Plutonium has no stable isotope, so this crystal is radioactive.", "The formation energy isn't corrected for spin–orbit coupling.", "In our tests on NpO₂ and PuO₂, the gap in r²SCAN+U was 0.9 to 1.4 eV too narrow (against the measured gaps in McCleskey et al., J. Appl. Phys. 113, 013515, 2013).", "With spin–orbit coupling a gap in r²SCAN+U is usually too narrow, so it needn't be nearer the real one than the gap without.", "r²SCAN+U can choose the wrong magnetic order, or give one to a crystal that really has none."], "caution": "Some of these results are doubtful; see the notes after them.", "structure": {"cell": {"a": 6.384, "c": 28.17}, "sites": [["Tl", "3a", 0, 0, 0], ["Zn", "6c", 0, 0, 0.2554], ["Pu", "3b", 0, 0, 0.5], ["Cl", "6c", 0, 0, 0.3329], ["Cl", "18f", 0.0074, 0.3251, 0.8915]], "relaxed_in": "r²SCAN+U (U = 1 eV on Pu)", "before_relaxation": {"source": "a calculated one from the Alexandria database", "space_group": "R-3", "cell": {"a": 6.454, "c": 29.575}, "sites": [["Tl", "3a", 0, 0, 0], ["Zn", "6c", 0, 0, 0.2519], ["Pu", "3b", 0, 0, 0.5], ["Cl", "6c", 0, 0, 0.3264], ["Cl", "18f", 0.0011, 0.3286, 0.8897]]}}, "values": {"formation_energy_eV_per_atom": -1.665, "energy_above_hull_meV_per_atom": 50, "band_gap_eV": 1.95, "gap_is_direct": true, "least_direct_gap_eV": 1.95, "density_g_per_cm3": 4.32, "volume_Å3_per_atom": 27.62, "magnetic_order": "ferromagnetic", "kind_of_order_is_decided_in_this_method": false, "net_moment_μB_per_formula_unit": 5.0, "band_gap_with_spin_orbit_eV": 1.83, "dimensions_of_bonding": 3, "is_polar": false, "nearest_neighbours_Å": {"Zn–Cl": 2.18, "Pu–Cl": 2.74, "Tl–Cl": 3.68}, "neighbours": {"Tl": "12 Cl (6 at 3.68 and 6 at 3.69 Å) [TlCl₁₂ cuboctahedron]", "Zn": "4 Cl (1 at 2.18 and 3 at 2.30 Å) [ZnCl₄ tetrahedron]", "Pu": "6 Cl at 2.74 Å [PuCl₆ octahedron]", "Cl1": "1 Zn at 2.18 Å and 3 Tl at 3.69 Å", "Cl2": "1 Zn at 2.30 Å, 1 Pu at 2.74 Å and 1 Tl at 3.68 Å"}, "lowest_mixture_of_other_formulas": [{"formula": "ZnCl2", "space_group": "I-42d", "share_of_atoms": 0.5, "formation_energy_eV_per_atom": -1.365, "structure_is_from": "the Materials Project"}, {"formula": "Tl2PuCl5", "space_group": "Pnma", "share_of_atoms": 0.333, "formation_energy_eV_per_atom": -1.865, "structure_is_from": "Alexandria"}, {"formula": "PuCl3", "space_group": "P6_3/m", "share_of_atoms": 0.167, "formation_energy_eV_per_atom": -2.461, "structure_is_from": "the Materials Project"}], "energy_above_that_mixture_meV_per_atom": 50}, "notes_on_the_results": {"notes": ["The lowest orders that were compared lie within 1 meV per magnetic atom of each other, so in this method the crystal would order only below about 10 K, if at all, unless other pairs of spins couple more strongly.", "Through its 12 Cl, Tl shares edges with 6 Tl and 6 Zn, and corners with 6 Pu. Through its 4 Cl, Zn shares edges with 3 Tl, and corners with 3 Pu. Through its 6 Cl, Pu shares corners with 6 Tl and 6 Zn.", "The magnetic order is undecided, since the lowest states are too close to rank with confidence.", "An order of the f orbitals strains the crystal by up to 0.4% and shifts atoms by up to 0.01 Å, which is averaged out in the structure that is given. Before that averaging, Pu has 6 Cl (4 at 2.74 and 2 at 2.76 Å).", "Occupations of the f shells' natural orbitals, out of 1 for each spin, with U = 1 eV on Pu: Pu, majority 1.00, 0.99 × 4, 0.07, 0.06 and minority 0.04 × 2, 0.03, 0.01 × 3, 0.00. These 5f orbitals are found without spin–orbit coupling, which would mix them, so the real states are combinations of them.", "The electrons with a U may settle in several states, and this is the lowest that a search found in this cell. The orbitals with a U have less symmetry than the starting structure, and the atoms were free to follow.", "The band gap is direct, at the zone-boundary point k = (0, 0.5, 1). Both edges of the gap belong to the majority spin. The valence bands are as high at the zone-boundary point k = (0.5, 0, 0.5), to within 0.01 eV. Here k is in the reciprocal axes of the conventional cell."]}, "run_times": {"relaxation_and_ground_state": ["The learned potential PET-OMat, first guess at the structure, which DFT may not use (12 atoms): 12 s on 4 vCPUs (AMD EPYC).", "r²SCAN+U single point, 12 runs (12 atoms, spin-polarised): from 24 s (18 k-points, light settings) to 15 min (32 k-points) on 4 vCPUs (Intel Xeon), summing to 25 min.", "r²SCAN+U single point, 7 runs (24 atoms, spin-polarised, light settings): from 16 s (9 k-points) to 27 s (12 k-points) on 16 vCPUs (Intel Xeon), summing to 2.6 min.", "r²SCAN+U search for the lowest filling of the orbitals, 3 runs (12 atoms, spin-polarised, light settings): from 38 s (12 k-points) to 2.9 min (16 k-points) on 4 vCPUs (Intel Xeon), summing to 5.8 min.", "r²SCAN+U relaxation, 5 runs (spin-polarised): from 4.0 min (12 atoms, 32 k-points, 2 steps) to 9.7 min (12 atoms, 140 k-points, 2 steps) on 16 vCPUs (Intel Xeon), summing to 31 min.", "r²SCAN+U single point with band energies, 3 runs (12 atoms, spin-polarised): from 23 s (18 k-points, bands at 19 k-points) to 1.8 min (140 k-points, bands at 147 k-points) on 16 vCPUs (Intel Xeon), summing to 3.2 min.", "r²SCAN+U+SOC single point with band energies, 2 runs (12 atoms, 18 k-points): 2.0 min (bands at 19 k-points) and 10 min (with a search for the band edges over many further k-points) on 16 vCPUs (Intel Xeon).", "Together these used 15 vCPU-hours."]}}